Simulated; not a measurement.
{"formula": "TlVF2", "space_group": "R-3m", "property": "plasma frequency and Fermi velocity", "method": {"name": "r²SCAN+U+rVV10 (U = 1 eV on V)", "program": "The DFT code and BoltzTraP2 26.3.1", "known_error": "In our tests on 28 metals, its plasma frequencies missed the measured ones by 13% in the median and were mostly too high, most of all in the magnets Fe and FeSn, at 1.7 and 2.6 times the measured."}, "notes": ["BoltzTraP2 interpolated the bands from 1020 irreducible k-points. The sums over the Fermi surface are at 300 K, without spin–orbit coupling. The plasma frequency is Drude's, unscreened. All electrons are taken to have one mean free path λ, which isn't calculated. Correlations that make electrons heavier are left out.", "These figures depend on the U, and this method can leave a real Mott insulator metallic.", "These are the figures of the magnetic order that is given, and can change much with that order.", "The remaining notes are on the crystal's structure and ground state.", "r²SCAN+U+rVV10 can choose the wrong magnetic order, or give one to a crystal that really has none."], "caution": "The crystal's structure or ground state is in some doubt; see the notes after the results.", "structure": {"cell": {"a": 3.263, "c": 24.228}, "sites": [["Tl", "3a", 0, 0, 0], ["V", "3b", 0, 0, 0.5], ["F", "6c", 0, 0, 0.1282]], "relaxed_in": "r²SCAN+U+rVV10 (U = 1 eV on V)", "starting_structure": "a calculated one from the Alexandria database"}, "values": {"plasma_frequency_eV": 5.54, "rms_fermi_velocity_1e5_m_per_s": 10.5, "resistivity_times_mean_free_path_1e-16_ohm_m2": 18.8, "lowest_plasma_frequency_eV": 0.66, "highest_plasma_frequency_eV": 6.76, "resistivity_times_mean_free_path_along_best_axis_1e-16_ohm_m2": 12.7, "resistivity_times_mean_free_path_along_worst_axis_1e-16_ohm_m2": 728}, "ground_state": {"method": "r²SCAN+U+rVV10", "program": "dft", "energy_above_hull_meV_per_atom": 195, "magnetic_order": "antiferromagnetic", "kind_of_order_is_decided_in_this_method": false}, "notes_on_the_results": {"notes": ["The plasma frequency is 6.76 eV in the ab plane and 0.66 along c, with a root mean square of 5.54. On their own k-mesh, these sums have 0.20 states per eV and atom at the Fermi level.", "The resistivity times λ is 12.7 × 10⁻¹⁶ Ω m² in the ab plane and 728 along c, with a harmonic mean of 18.8.", "The remaining notes are on the crystal's structure and ground state.", "The crystal's strongest bonds, judged by their lengths, formed layers before its relaxation, and now form a three-dimensional network.", "The magnetic order is undecided, since the lowest states are too close to rank with confidence.", "In its magnetic order, a distortion strains the crystal by up to 0.7% and shifts atoms by up to 0.01 Å, which is averaged out in the structure that is given.", "The crystal comes out as a metal with its U, which suits insulators: a U favours moments, and an order of charges or orbitals that would open a gap can be missed."]}, "run_times": {"this_property": ["r²SCAN+U+rVV10 single point with band energies, 5 runs (8 atoms, 1,600 k-points, spin-polarised): from 22 s (bands at 144 k-points) to 76 s (bands at 1,020 k-points) on 16 vCPUs, summing to 3.1 min.", "BoltzTraP2, band interpolation and Boltzmann transport, 3 runs (8 atoms, 4 bands): from 10 s (144 irreducible k-points) to 13 s (1,020 irreducible k-points) on 4 vCPUs (AMD EPYC), summing to 33 s.", "Together these used 52 vCPU-minutes."]}}